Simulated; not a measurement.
{"formula": "Zn2InPN4", "space_group": "Pmn2_1", "property": "quasiparticle band gap", "method": {"name": "G₀W₀ from r²SCAN with the DFT code's correction for the incomplete basis and the self-energy's off-diagonal terms, without phonons or spin–orbit coupling, but for the values that name the coupling", "program": "The DFT code, with the basis correction and the off-diagonal terms from", "known_error": "In our tests on 8 compounds of Zn, G₀W₀ from r²SCAN with the basis correction and the self-energy's diagonal alone missed 4 measured band gaps by 0.3 eV on average (by 11% in the median) and by 0.6 at worst, and was too wide in 3 and too narrow in 1. It lay from 0.13 eV below to 1.20 eV above the 4 measured optical gaps, which excitons can lower, and differed from them by 18% in the median. Spin–orbit coupling was included in those tests. This record also has the off-diagonal terms, which usually narrow the gaps of Zn's oxides. With them and with spin–orbit coupling, in 3 compounds of Zn, G₀W₀ from r²SCAN missed 3 measured band gaps by 0.2 eV on average (by 9% in the median) and by 0.3 at worst, and was too wide in 2 and too narrow in 1."}, "notes": ["For the gap with spin–orbit coupling, each band edge is moved as the coupling moves it in r²SCAN.", "Excitons absorb light below this gap: by some tens of meV in a covalent semiconductor, by up to several tenths of an eV in an oxide, and by 1 to 4 eV where molecular ions or separate groups, such as NO₂⁻ or VO₄³⁻, hold them.", "Coordinates of k are in the reciprocal axes of the conventional cell."], "caution": "Some of these results are doubtful; see the notes after them.", "structure": {"cell": {"a": 6.389, "b": 5.513, "c": 5.226}, "sites": [["Zn", "4b", 0.2477, 0.1694, 0], ["In", "2a", 0, 0.3476, 0.4986], ["P", "2a", 0, 0.6806, 0.0015], ["N", "2a", 0, 0.3912, 0.9101], ["N", "2a", 0, 0.6958, 0.3169], ["N", "4b", 0.2095, 0.8222, 0.8866]], "relaxed_in": "r²SCAN", "starting_structure": "a calculated one from the Alexandria database"}, "values": {"band_gap_eV": 3.09, "gap_type": "indirect, but nearly direct", "valence_top_at": "zone-boundary point k = (0, 0.5, 0)", "conduction_bottom_at": "Γ", "least_direct_gap_eV": 3.12, "least_direct_gap_at": "Γ", "numerical_error_eV": 0.25, "quasiparticle_weight_at_valence_top": 0.78, "quasiparticle_weight_at_conduction_bottom": 0.82, "gap_between_the_same_states_in_r²SCAN_eV": 1.86, "gap_between_the_same_states_with_bare_exchange_eV": 10.1, "band_gap_with_spin_orbit_eV": 3.09, "least_direct_gap_with_spin_orbit_eV": 3.12}, "ground_state": {"method": "r²SCAN", "program": "dft", "energy_above_hull_meV_per_atom": 0, "band_gap_eV": 1.85, "magnetic_order": "none"}, "notes_on_the_results": {"notes": ["Other k-points, in another valley or along a flat band, lie so near an edge in energy that whether the gap is direct is too close to tell. Taken at face value, the valence band is 0.03 eV lower at Γ than at the zone-boundary point k = (0, 0.5, 0).", "In r²SCAN the valence-band top is at Γ, where G₀W₀'s band is too near its own top to tell which is higher.", "On 32 k-points, with the screening and the empty bands cut off at 100 eV, G₀W₀'s gap is an unconverged 2.85 eV between the two states that form the edges with the basis correction, but before the bands mix. Extrapolating the mesh, from 16 and 32 points, changes that by +0.01 eV. The DFT code's own correction for the incomplete basis, taken from two further runs on that finer mesh, one without it and one with it and with the program's own choice of bands and screening cutoff, changes it by +0.29 eV. The self-energy's off-diagonal terms, which let the bands mix, are from one more run on that mesh, and change the gap by −0.05 eV. The numerical error is about ±0.25 eV, mostly from the basis. The basis's share of that error isn't measured for this crystal, but is taken as 40% of the correction, and at least 0.25 eV. That of the mixing isn't estimated, and is left out.", "Where r²SCAN mixes Zn's filled 3d levels into the valence top, the off-diagonal terms can undo part of that and raise the top, though no second code has checked by how much.", "The weights Z, the gaps between the same states and any remark on the bands' order are for the states before they mix.", "The compact d levels of Zn converge very slowly with the basis in GW, so where they form a band edge, the gap rests on the DFT code's correction for that basis, and may be off by a few tenths of an eV. Its accuracy isn't established for Zn, where the error may be larger.", "Spin–orbit coupling changes r²SCAN's gap by under 0.02 eV.", "The quasiparticle equation is linearised, but for the off-diagonal terms' effect, which is the difference between its roots with and without them. The weights Z are from the runs without the basis correction.", "The DFT code gives the quasiparticle levels and their correction for the basis, and our own scripts extrapolate them in k-points and interpolate them onto a denser mesh of k-points."]}, "run_times": {"this_property": ["G₀W₀@r²SCAN quasiparticle energies with their ground state, 2 runs (16 atoms, 480 bands, 100 eV screening cutoff): 37 s (16 k-points) and 70 s (32 k-points) on 4 vCPUs (AMD EPYC).", "r²SCAN single point with band energies (16 atoms, 48 k-points, bands at 7 k-points): 16 s on 4 vCPUs (AMD EPYC).", "G₀W₀@r²SCAN quasiparticle energies without the basis correction, with their ground state (16 atoms, 32 k-points, 480 bands, 100 eV screening cutoff): 70 s on 4 vCPUs (Intel Xeon).", "G₀W₀@r²SCAN quasiparticle energies with the basis correction, with their ground state (16 atoms, 32 k-points, 313 bands, 101 eV screening cutoff): 73 s on 4 vCPUs (Intel Xeon).", "G₀W₀@r²SCAN quasiparticle energies with the basis correction and off-diagonal terms, with their ground state (16 atoms, 32 k-points, 313 bands, 101 eV screening cutoff): 2.5 min on 4 vCPUs (Intel Xeon).", "r²SCAN+SOC single point with band energies (16 atoms, 48 k-points, with a search for the band edges over many further k-points): 18 s on 16 vCPUs (AMD EPYC).", "Together these used 33 vCPU-minutes."]}}